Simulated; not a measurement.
{"formula": "Ta5S8", "space_group": "P6_3/mmc", "property": "Raman spectrum", "method": {"name": "harmonic modes at Γ, from force constants by displacements in r²SCAN", "program": "The DFT code, with our own scripts for the modes and their symmetries", "known_error": "In our tests on 8 metals, half of 23 measured Raman lines were met within 2.1%, but three were 13 to 15% off."}, "notes": ["Only a few kinds of bond are examined in naming a mode's motion, so it may also stretch others.", "The lines' areas aren't calculated.", "Scattering by magnons is left out.", "The k-points can move a metal's low modes far: in our tests a denser mesh raised one by half in one metal, and made a large imaginary one real in another.", "The values leave out spin–orbit coupling.", "The remaining notes are on the crystal's structure and ground state.", "The magnetic orders were compared without spin–orbit coupling, which is strong on Ta, and can change which is lowest.", "r²SCAN can give a metal moments that are too large, or that the real one lacks, and can choose the wrong order."], "caution": "Some of these results are doubtful; see the notes after them.", "structure": {"cell": {"a": 6.633, "c": 12.581}, "sites": [["Ta", "2a", 0, 0, 0], ["Ta", "2b", 0, 0, 0.25], ["Ta", "6h", 0.4948, 0.9896, 0.25], ["S", "4f", "1/3", "2/3", 0.1233], ["S", "12k", 0.1671, 0.3342, 0.6247]], "relaxed_in": "r²SCAN", "starting_structure": "a guess, made by putting other elements into another crystal's structure, and relaxing or resizing it with learned potentials"}, "values": {"lines_allowed_by_symmetry": 16, "strongest_line_cm-1": null, "strongest_line_percent_of_area": null, "strongest_line_efficiency_1e-9_per_cm_per_sr": null, "total_efficiency_1e-9_per_cm_per_sr": null, "lines": [{"frequency_cm-1": 53, "symmetry": "E2g", "kinetic_energy_and_motion": "Ta 77%, S 23%"}, {"frequency_cm-1": 122, "symmetry": "E2g", "kinetic_energy_and_motion": "Ta 83%, S 17%"}, {"frequency_cm-1": 126, "symmetry": "E1g", "kinetic_energy_and_motion": "Ta 91%"}, {"frequency_cm-1": 132, "symmetry": "E2g", "kinetic_energy_and_motion": "Ta 95%"}, {"frequency_cm-1": 154, "symmetry": "A1g", "kinetic_energy_and_motion": "Ta 93%"}, {"frequency_cm-1": 258, "symmetry": "E1g", "kinetic_energy_and_motion": "S 100%"}, {"frequency_cm-1": 292, "symmetry": "E1g", "kinetic_energy_and_motion": "S 97%"}, {"frequency_cm-1": 302, "symmetry": "E2g", "kinetic_energy_and_motion": "S 79%, Ta 21%; stretches Ta–S"}, {"frequency_cm-1": 325, "symmetry": "E2g", "kinetic_energy_and_motion": "S 82%, Ta 18%; stretches Ta–S"}, {"frequency_cm-1": 331, "symmetry": "E1g", "kinetic_energy_and_motion": "S 94%; stretches Ta–S"}, {"frequency_cm-1": 339, "symmetry": "E2g", "kinetic_energy_and_motion": "S 97%"}, {"frequency_cm-1": 343, "symmetry": "A1g", "kinetic_energy_and_motion": "S 99%; stretches Ta–S"}, {"frequency_cm-1": 344, "symmetry": "E1g", "kinetic_energy_and_motion": "S 100%; stretches Ta–S"}, {"frequency_cm-1": 385, "symmetry": "E2g", "kinetic_energy_and_motion": "S 96%; stretches Ta–S"}, {"frequency_cm-1": 387, "symmetry": "A1g", "kinetic_energy_and_motion": "S 94%; stretches Ta–S"}, {"frequency_cm-1": 410, "symmetry": "A1g", "kinetic_energy_and_motion": "S 100%; stretches Ta–S"}], "optical_modes_by_where_symmetry_allows_them": {"Raman": "4A1g + 5E1g + 7E2g", "infrared": "5A2u + 7E1u", "neither Raman nor infrared": "A1u + 2A2g + 5B1g + 2B1u + B2g + 5B2u + 6E2u"}}, "ground_state": {"method": "r²SCAN", "program": "dft", "energy_above_hull_meV_per_atom": 0, "magnetic_order": "ferromagnetic"}, "notes_on_the_results": {"notes": ["In r²SCAN the crystal has no gap, so any laser would be in resonance.", "A separate calculation of its harmonic spectrum, by frozen waves, found no imaginary mode at its own wavevectors.", "The remaining notes are on the crystal's structure and ground state.", "Only estimates put some other structures of this formula higher, so one may still be lower. They rest partly on a stored DFT result in the DFT code's r²SCAN+rVV10, shifted by a fit to the scale of the DFT code's r²SCAN, and partly on a structure that a learned potential relaxed, and DFT didn't."]}, "run_times": {"this_property": ["r²SCAN finite-difference Γ-point phonons with their ground state (26 atoms, 256 k-points, spin-polarised): 35 min on 16 vCPUs (Intel Xeon)."]}}